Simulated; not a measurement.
{"formula": "NiTe2O5", "space_group": "Pnma", "property": "electric field gradients and quadrupole couplings", "method": {"name": "r²SCAN+U (U = 2.4 eV on Ni)", "program": "our DFT code", "known_error": "In our tests on 74 crystals, none a known magnet or with a U, 83 quadrupole couplings lay typically 10% from the measured ones, but small ones can be far off, and in four salts with nearly degenerate d orbitals Fe's Mössbauer splittings were mostly 1.6 to 3 times too large."}, "notes": ["The gradients are for atoms at rest. Vzz is the tensor's principal value of largest size. A coupling is the size of eQVzz/h, for the isotope's tabulated quadrupole moment Q (Stone, IAEA, INDC(NDS)-0833, 2021). A site's number counts its element's sites in the structure's order.", "Spin–orbit coupling is left out, which can move the gradients at and beside Te. In our tests it moved some heavy elements' by next to nothing, and Bi's in Bi₂Se₃ by over half.", "The gradient at Ni is less sure than the known error says. In our repeats of gradients over 0.3 × 10²¹ V/m² that passed our other checks, our DFT code's and VASP's sizes differed by over a quarter at 17 of 48 sites of Ni and 12 of 44 of Ir, against 4% of all others.", "The gradients are those of the magnetic state, whose order, uneven filling of the orbitals or slight distortion can give a site a gradient or an asymmetry that the structure's symmetry forbids. Where it makes a site's atoms differ, the largest is given. An NQR line leaves out the hyperfine field of that order, which would split it.", "The remaining notes are on the crystal's structure and ground state.", "In our tests on oxides of divalent Mn or Ni, the gap in r²SCAN with a U was mostly too narrow, by up to 1.8 eV.", "r²SCAN+U can choose the wrong magnetic order, or give one to a crystal that really has none."], "structure": {"cell": {"a": 8.915, "b": 12.133, "c": 8.511}, "sites": [["Ni", "8d", 0.0184, 0.1228, 0.0152], ["Te", "4c", 0.107, 0.25, 0.7002], ["Te", "4c", 0.3363, 0.25, 0.1811], ["Te", "8d", 0.1485, 0.5128, 0.3381], ["O", "4c", 0.1243, 0.25, 0.1541], ["O", "4c", 0.4685, 0.25, 0.6309], ["O", "8d", 0.0091, 0.6286, 0.4021], ["O", "8d", 0.1162, 0.5137, 0.1198], ["O", "8d", 0.1534, 0.6302, 0.8218], ["O", "8d", 0.1906, 0.1129, 0.8533]], "relaxed_in": "r²SCAN+U (U = 2.4 eV on Ni)", "starting_structure": "a measured one from the Crystallography Open Database"}, "values": {"sites": {"Ni": {"Vzz_1e21_V_per_m2": 3.15, "asymmetry": 0.78, "isotope": "61Ni", "quadrupole_coupling_size_MHz": 12.3, "highest_NQR_line_MHz": 6.75}, "Te1": {"Vzz_1e21_V_per_m2": -55.5, "asymmetry": 0.02}, "Te2": {"Vzz_1e21_V_per_m2": -43.2, "asymmetry": 0.04}, "Te3": {"Vzz_1e21_V_per_m2": -45.5, "asymmetry": 0.41}, "O1": {"Vzz_1e21_V_per_m2": 9.79, "asymmetry": 0.41, "Vzz_axis": "towards a neighbouring Te", "isotope": "17O", "quadrupole_coupling_size_MHz": 6.06, "highest_NQR_line_MHz": 1.76}, "O2": {"Vzz_1e21_V_per_m2": 11.8, "asymmetry": 0.2, "Vzz_axis": "towards a neighbouring Te", "isotope": "17O", "quadrupole_coupling_size_MHz": 7.33, "highest_NQR_line_MHz": 2.18}, "O3": {"Vzz_1e21_V_per_m2": 12.1, "asymmetry": 0.41, "Vzz_axis": "at 18° to its shortest bond (to Te)", "isotope": "17O", "quadrupole_coupling_size_MHz": 7.46, "highest_NQR_line_MHz": 2.17}, "O4": {"Vzz_1e21_V_per_m2": 11.3, "asymmetry": 0.21, "Vzz_axis": "towards a neighbouring Te", "isotope": "17O", "quadrupole_coupling_size_MHz": 7.0, "highest_NQR_line_MHz": 2.08}, "O5": {"Vzz_1e21_V_per_m2": 9.7, "asymmetry": 0.75, "Vzz_axis": "towards a neighbouring Te", "isotope": "17O", "quadrupole_coupling_size_MHz": 6.01, "highest_NQR_line_MHz": 1.66}, "O6": {"Vzz_1e21_V_per_m2": 11.7, "asymmetry": 0.67, "Vzz_axis": "towards a neighbouring Te", "isotope": "17O", "quadrupole_coupling_size_MHz": 7.22, "highest_NQR_line_MHz": 2.02}}}, "ground_state": {"method": "r²SCAN+U", "program": "our DFT code", "energy_above_hull_meV_per_atom": 8, "magnetic_order": "antiferromagnetic"}, "notes_on_the_results": {"notes": ["By Löwdin's projections, O2's p orbital along the axis of Vzz holds 1.48 electrons, and the two across it 1.81 each on average; O3's p orbital along the axis of Vzz holds 1.46 electrons, and the two across it 1.81 each on average; O6's p orbital along the axis of Vzz holds 1.47 electrons, and the two across it 1.81 each on average. These counts move charge from anions to cations, so they compare only between sites with like neighbours, and to about 0.03 electron. In our tests such counts followed large changes of a gradient, but not always those of about 10%."]}, "run_times": {"this_property": ["Our DFT code, r²SCAN+U single point with electric field gradients (64 atoms, 54 k-points, spin-polarised): 5.0 min on 16 vCPUs (AMD EPYC).", "Our DFT code, r²SCAN+U single point (64 atoms, 54 k-points, spin-polarised): 5.5 min on 16 vCPUs (AMD EPYC).", "Together these used 2.8 vCPU-hours."]}}